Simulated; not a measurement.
{"molecule": "InMe3(py)", "what": "The cross section and rate for the ionisation of trimethyl(pyridine)indium by electrons, with its polarisability, in the gas", "formula": "C8H14InN", "ligands": {"Me": "methyl", "py": "pyridine"}, "about": "Each species is calculated as one molecule in vacuum, in its lowest form found. Molecules are chosen to fill series, and some have never been made.", "series": ["The ions of MMe3(py), in the gas", "The ions of In(py)X3, in the gas", "The ions of InMe3L (L neutral), in the gas"], "method": {"structure": "The lowest form found of the neutral, a singlet, from starts that the learned potential OrbMol-v2 proposed. It was relaxed in ωB97X-D3(BJ), in PySCF.", "cross_section": "The binary-encounter-Bethe (BEB) model of Kim and Rudd (Phys. Rev. A 50, 3954), a formula with no fitted constant, on the binding and kinetic energies of Hartree–Fock orbitals from PySCF 2.15.1. Those are in def2-TZVP. The level with the largest share (99%) of the orbital that ωB97X-D3(BJ)'s ion lacks is moved to ωB97M-V's vertical ionisation energy, as is any that lies above that, and the others keep Hartree–Fock's energies, which are often too deep. The rates depend strongly on those levels, so they're rougher than the peak. It's the total over all the ions that a collision gives, but leaves out excitation followed by autoionisation. Orbitals of like energies are listed together. Atoms beyond Ne have that basis uncontracted, and SBKJC core potentials, after Huo and Kim (Chem. Phys. Lett. 319, 576). Ionisation from those cores is left out.", "on_G₀W₀'s_levels": "The same sum, on ωB97X-D3(BJ)'s orbitals in that basis, with their binding energies from PySCF's G₀W₀ (density-fitted, by analytic continuation), and with no level moved. Each estimates a band of the photoelectron spectrum, without spin–orbit coupling, though beyond about 20 eV a real band often breaks up into satellites. Levels that DFT puts deeper than 40 eV only keep DFT's energies, and are marked so. A level's make-up is Löwdin's, in the free atoms' orbitals.", "dipole_and_polarisability": "ωB97M-V without its VV10 term, in PySCF, with all electrons in x2c-TZVPPall and diffuse functions. The polarisability is the electronic part alone, from the dipole in small static fields."}, "checks_against_measurements": ["On 13 measured peak cross sections of main-group molecules (etchants, CO2 and halides of Si, Ga, Ge and Sn), BEB on Hartree–Fock's levels is off by a mean of 1.54 Å² (20.6%), and it misses the limits that were set beforehand (20% in values, 50% in their differences, and 85% of those with the right sign). Its mean signed error is -9.8%, and its largest is 3.71 Å². Its differences between related molecules are 38% off, and 10 of the 11 that are clearly not zero have the right sign. On those 13, BEB on G₀W₀'s levels is off by 22.7%, and misses the limits too. On 7 more (alcohols, oxides of nitrogen and C2H2), which are too few to judge, the two are off by 12.5% and 20.6%, or 16.1% and 19.5% with a rough value for SiMe4.", "The rates, and the cross sections away from the peak, aren't checked.", "On 240 measured photoelectron bands up to 20 eV, of 50 small closed-shell molecules with no metal (matched in order), G₀W₀ is off by a mean of 0.24 eV (1.6%) and at most 1.0 eV, which passes the limit of 3% that was set beforehand. On 58 measured first bands of closed shells, many with heavy atoms, G₀W₀ is off by a mean of 0.15 eV (1.3%) and at most 0.5 eV, which passes the limit of 3% that was set beforehand. Radicals' aren't checked.", "On 16 measured polarisabilities (of hydrides, halides, three metallocenes and OsO4), ωB97M-V is off by a mean of 0.31 Å³ (3.6%), which passes the limit of 6% that was set beforehand, as do its trends. It had no case like this one, so this counts as unchecked."], "vertical_ionisation_energy_eV": {"ωB97M-V": 8.2, "PBE0-D3(BJ)": 7.92, "r²SCAN-D4": 7.75, "B2GP-PLYP-D3(BJ)": 8.07}, "Hartree–Fock_orbitals_[binding_eV,kinetic_eV,electrons]": [[8.9, 31.9, 2, "moved to the ionisation energy"], [9.1, 31.6, 2], [10.3, 28.7, 2], [11.5, 31.8, 2], [11.6, 38.0, 2], [13.6, 26.2, 6], [13.9, 25.2, 4], [13.9, 29.6, 4], [15.0, 38.1, 2], [15.8, 28.9, 2], [16.8, 37.0, 2], [17.1, 32.9, 2], [18.5, 34.7, 2], [18.9, 42.5, 2], [20.5, 28.0, 2], [23.6, 42.6, 6], [24.2, 41.5, 4], [26.3, 114.9, 10], [29.0, 44.0, 2], [30.5, 44.5, 2], [35.4, 49.3, 2], [95.5, 89.6, 6], [142.7, 59.7, 2], [306.0, 435.9, 16], [424.8, 601.9, 2]], "BEB_cross_section_Å²": {"10 eV": 0.541, "12 eV": 1.62, "15 eV": 4.07, "20 eV": 9.3, "30 eV": 17.0, "50 eV": 23.7, "70 eV": 25.2, "100 eV": 24.6, "200 eV": 19.7, "500 eV": 11.7, "1000 eV": 7.16}, "its_peak": {"eV": 75, "Å²": 25.2}, "BEB_rate_coefficient_for_Maxwellian_electrons_m³_per_s": {"kT = 2 eV": {"value": 8.7e-16, "with_the_methods'_highest_and_lowest_ionisation_energies": [8.7e-16, 1e-15]}, "kT = 3 eV": {"value": 6e-15, "with_the_methods'_highest_and_lowest_ionisation_energies": [6e-15, 6.5e-15]}, "kT = 5 eV": {"value": 3.5e-14, "with_the_methods'_highest_and_lowest_ionisation_energies": [3.5e-14, 3.7e-14]}, "kT = 10 eV": {"value": 1.8e-13, "with_the_methods'_highest_and_lowest_ionisation_energies": [1.8e-13, 1.8e-13]}}, "on_G₀W₀'s_levels": {"G₀W₀_levels_[binding_eV,kinetic_eV,electrons,make-up]": [[8.4, 33.0, 4, "76% C 2p"], [10.4, 30.9, 2, "98% C 2p"], [10.4, 44.4, 2, "38% C 2p, 34% N 2p"], [11.3, 34.2, 2, "69% C 2p, 28% N 2p"], [12.8, 29.6, 2, "53% C 2p, 22% H 1s"], [12.9, 26.5, 12, "58% C 2p, 37% H 1s"], [13.8, 38.6, 2, "61% C 2p, 30% H 1s"], [14.6, 31.0, 2, "62% C 2p, 30% N 2p"], [15.1, 36.6, 2, "52% C 2p, 22% N 2p"], [15.7, 33.7, 2, "71% C 2p, 25% H 1s"], [16.9, 35.6, 2, "42% C 2p, 38% H 1s"], [16.9, 42.9, 2, "75% C 2p"], [18.5, 28.7, 2, "54% C 2p, 25% H 1s"], [20.5, 49.9, 4, "40% C 2s, 34% H 1s"], [20.9, 45.6, 2, "40% C 2s, 33% H 1s"], [21.2, 41.8, 2, "45% C 2p, 31% C 2s"], [21.4, 48.1, 2, "33% C 2p, 27% C 2s"], [22.4, 117.5, 4, "96% In 4d"], [22.7, 103.3, 6, "82% In 4d"], [25.0, 44.9, 2, "59% C 2s"], [26.0, 45.6, 2, "54% C 2s, 26% C 2p"], [29.9, 49.9, 2, "37% N 2s, 34% C 2s"], [83.3, 89.8, 6, "100% In 4p", "DFT's"], [126.5, 60.5, 2, "98% In 4s", "DFT's"], [280.0, 435.5, 16, "99% C 1s", "DFT's"], [393.5, 601.3, 2, "100% N 1s", "DFT's"]], "BEB_cross_section_Å²": {"10 eV": 0.621, "12 eV": 1.82, "15 eV": 4.99, "20 eV": 11.0, "30 eV": 19.8, "50 eV": 27.0, "70 eV": 28.4, "100 eV": 27.5, "200 eV": 21.9, "500 eV": 13.0, "1000 eV": 7.9}, "its_peak": {"eV": 72, "Å²": 28.4}, "BEB_rate_coefficient_for_Maxwellian_electrons_m³_per_s": {"kT = 2 eV": 1e-15, "kT = 3 eV": 7.1e-15, "kT = 5 eV": 4.2e-14, "kT = 10 eV": 2e-13}, "agreement": "Its first level, at 8.37 eV, is 1% above ωB97M-V's vertical ionisation energy without its spin–orbit shift. Its peak is 12% above that on Hartree–Fock's levels, and its rate at kT = 3 eV is 18% above theirs."}, "in_ωB97M-V": {"dipole_moment_D": 5.77, "mean_polarisability_Å³": 21.2}, "atoms_in_ωB97X-D3(BJ)_Å": "In 0.000 0.000 0.000; C 1.893 0.949 -0.460; H 1.939 1.969 -0.045; H 2.739 0.375 -0.047; H 2.048 1.027 -1.549; C -0.139 -2.161 -0.142; H -0.460 -2.462 -1.152; H -0.879 -2.564 0.569; H 0.829 -2.655 0.050; C -1.813 1.184 -0.143; H -2.245 1.108 -1.154; H -1.629 2.254 0.051; H -2.581 0.831 0.566; C 0.795 -0.892 3.033; C 0.975 -0.858 4.413; C 0.510 0.252 5.118; C -0.113 1.284 4.417; C -0.248 1.163 3.036; N 0.198 0.098 2.367; H 1.133 -1.740 2.430; H 1.468 -1.689 4.922; H 0.633 0.313 6.203; H -0.492 2.172 4.928; H -0.733 1.938 2.436", "run_times": ["ωB97X-D3(BJ) relaxations of a neutral species, with its vibrations, and its single points in four functionals and with spin–orbit coupling, and its ions at that structure, its Hartree–Fock orbitals and its dipole in small fields, in PySCF (24 atoms): 1,070 s on 16 vCPUs (Intel Xeon).", "ωB97X-D3(BJ) single points of a neutral and its cation, with the neutral's Hartree–Fock orbitals and G0W0 levels, in PySCF (24 atoms): 198 s on 16 vCPUs (AMD EPYC)."]}